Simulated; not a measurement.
{"series": "A film of a polar (Pca2₁) fluorite-type crystal (111), 6 cation planes thick, at the polar bulk's lattice, between V-ended VN(111) electrodes", "what_changes": "the film", "about": "These values are gathered from the members' own records, and the series may have further members that aren't given here. A pair of members is compared in the methods that have both. The methods disagree on it if two put it in opposite orders, each by more than any stated margin, and it's otherwise too close to tell if one is within that margin. Signs are counted likewise. A percentage is null where the mean size is within the margin. Agreement between methods doesn't show that they're right.", "quantities": [{"quantity": "the electron barrier at the top electrode, with the polarisation pointing towards it, with HSE06's band edges, in eV", "methods_and_checks": ["Each is a shorted, periodic stack at 0 K, relaxed in r²SCAN+rVV10 in VASP from one domain, with interfaces that the learned potential PET-MAD proposed. The other methods are single points on that structure. The electrodes are strained onto the film, by amounts and in cells that can differ between members. An alloy is one ordered arrangement. A stack with an electrode of pure Fe, Co or Ni has collinear spin, and any other has no spin, even if it's magnetic. A barrier is the distance from the Fermi level to the film's band edge, extrapolated to its outermost cations along the straight line of the electrostatic potential at its middle's atoms, whose slope is the field. In a polar (001) fluorite that line is fitted with a tail from each face, which falls to 31% a plane, so its field is the one that the middle would have without the faces' distortions. The values with HSE06's edges are r²SCAN+rVV10's, moved by HSE06's shift of the edge in the film's bulk, so for one bulk their changes are r²SCAN+rVV10's own. These ideal interfaces miss our marks against measured ones, which are rough, oxidised and full of defects. Our 52 barriers with HSE06's edges are a mean of 0.6 eV (28%) off, counting three that we couldn't calculate as wholly wrong, and their changes between electrodes 0.47 eV (94%), with 71% of signs right. In GaN the Fermi level always came out too near the valence band, by up to 1.2 eV. In our own tests, HSE06 in the whole stack differed from its edges alone by a mean of 0.15 eV, and by up to 0.7 (25%). An electrode twice as thick moved two stacks' barriers by up to 0.07 eV (3%), and Quantum ESPRESSO matched VASP's PBEsol barriers to a mean of 0.01 eV (under 1%). Faces of nearly the same energy can have very different barriers, and the search can miss a lower one. Between HfO₂, Hf₀.₅Zr₀.₅O₂ and ZrO₂ on one electrode, beyond the usual shift between those films, 30% of the barriers differed by over 0.25 eV (14% of their mean), and the worst by 2.5 eV, which can reverse the change on switching. So such a difference may come from the face that was found, and not from the film or electrode."], "members": [{"member": "HfO₂", "note": "Its cell has 45 Å², with an electrode strained by up to 7%. It has doubts on a distorted electrode.", "HSE06's edges on r²SCAN+rVV10's line-up": 1.94}, {"member": "Hf₀.₅Zr₀.₅O₂", "note": "Its cell has 45 Å², with an electrode strained by up to 7%. It has doubts on a distorted electrode.", "HSE06's edges on r²SCAN+rVV10's line-up": 1.39}, {"member": "ZrO₂", "note": "Its cell has 46 Å², with an electrode strained by up to 6%. It has doubts on a distorted electrode.", "HSE06's edges on r²SCAN+rVV10's line-up": 1.43}]}, {"quantity": "the electron barrier at the top electrode, with the polarisation pointing towards it, in eV", "methods_and_checks": ["Each is a shorted, periodic stack at 0 K, relaxed in r²SCAN+rVV10 in VASP from one domain, with interfaces that the learned potential PET-MAD proposed. The other methods are single points on that structure. The electrodes are strained onto the film, by amounts and in cells that can differ between members. An alloy is one ordered arrangement. A stack with an electrode of pure Fe, Co or Ni has collinear spin, and any other has no spin, even if it's magnetic. A barrier is the distance from the Fermi level to the film's band edge, extrapolated to its outermost cations along the straight line of the electrostatic potential at its middle's atoms, whose slope is the field. In a polar (001) fluorite that line is fitted with a tail from each face, which falls to 31% a plane, so its field is the one that the middle would have without the faces' distortions. These ideal interfaces miss our marks against measured ones, which are rough, oxidised and full of defects. Our 52 barriers with HSE06's edges are a mean of 0.6 eV (28%) off, counting three that we couldn't calculate as wholly wrong, and their changes between electrodes 0.47 eV (94%), with 71% of signs right. In GaN the Fermi level always came out too near the valence band, by up to 1.2 eV. In our own tests, HSE06 in the whole stack differed from its edges alone by a mean of 0.15 eV, and by up to 0.7 (25%). An electrode twice as thick moved two stacks' barriers by up to 0.07 eV (3%), and Quantum ESPRESSO matched VASP's PBEsol barriers to a mean of 0.01 eV (under 1%). Faces of nearly the same energy can have very different barriers, and the search can miss a lower one. Between HfO₂, Hf₀.₅Zr₀.₅O₂ and ZrO₂ on one electrode, beyond the usual shift between those films, 30% of the barriers differed by over 0.25 eV (14% of their mean), and the worst by 2.5 eV, which can reverse the change on switching. So such a difference may come from the face that was found, and not from the film or electrode."], "members": [{"member": "HfO₂", "note": "Its cell has 45 Å², with an electrode strained by up to 7%. It has doubts on a distorted electrode.", "r²SCAN+rVV10": 1.52, "PBEsol": 1.32, "LDA": 1.25, "RPBE": 1.43}, {"member": "Hf₀.₅Zr₀.₅O₂", "note": "Its cell has 45 Å², with an electrode strained by up to 7%. It has doubts on a distorted electrode.", "r²SCAN+rVV10": 0.97, "PBEsol": 0.81, "LDA": 0.78, "RPBE": 0.87}, {"member": "ZrO₂", "note": "Its cell has 46 Å², with an electrode strained by up to 6%. It has doubts on a distorted electrode.", "r²SCAN+rVV10": 1.02, "PBEsol": 0.85, "LDA": 0.82, "RPBE": 0.91}], "agreement": {"margin": 0.05, "all methods": {"on_each_member's_sign": {"agree": 3, "disagree": 0}, "on_each_pair's_order": {"agree": 2, "disagree": 0, "too_close_to_tell": 1}}, "PBEsol against r²SCAN+rVV10": {"on_each_member's_sign": {"agree": 3, "disagree": 0}, "on_each_pair's_order": {"agree": 2, "disagree": 0, "too_close_to_tell": 1}, "mean_difference": -0.177, "mean_absolute_difference_as_percent_of_the_mean_size": 15.1, "mean_absolute_difference_in_changes_between_members_as_percent_of_their_mean_size": 7.3}, "LDA against r²SCAN+rVV10": {"on_each_member's_sign": {"agree": 3, "disagree": 0}, "on_each_pair's_order": {"agree": 2, "disagree": 0, "too_close_to_tell": 1}, "mean_difference": -0.22, "mean_absolute_difference_as_percent_of_the_mean_size": 18.8, "mean_absolute_difference_in_changes_between_members_as_percent_of_their_mean_size": 14.5}, "RPBE against r²SCAN+rVV10": {"on_each_member's_sign": {"agree": 3, "disagree": 0}, "on_each_pair's_order": {"agree": 2, "disagree": 0, "too_close_to_tell": 1}, "mean_difference": -0.1, "mean_absolute_difference_as_percent_of_the_mean_size": 8.5, "mean_absolute_difference_in_changes_between_members_as_percent_of_their_mean_size": 3.6}}}, {"quantity": "the electron barrier at the top electrode, with the polarisation pointing away from it, with HSE06's band edges, in eV", "methods_and_checks": ["Each is a shorted, periodic stack at 0 K, relaxed in r²SCAN+rVV10 in VASP from one domain, with interfaces that the learned potential PET-MAD proposed. The other methods are single points on that structure. The electrodes are strained onto the film, by amounts and in cells that can differ between members. An alloy is one ordered arrangement. A stack with an electrode of pure Fe, Co or Ni has collinear spin, and any other has no spin, even if it's magnetic. A barrier is the distance from the Fermi level to the film's band edge, extrapolated to its outermost cations along the straight line of the electrostatic potential at its middle's atoms, whose slope is the field. In a polar (001) fluorite that line is fitted with a tail from each face, which falls to 31% a plane, so its field is the one that the middle would have without the faces' distortions. The values with HSE06's edges are r²SCAN+rVV10's, moved by HSE06's shift of the edge in the film's bulk, so for one bulk their changes are r²SCAN+rVV10's own. These ideal interfaces miss our marks against measured ones, which are rough, oxidised and full of defects. Our 52 barriers with HSE06's edges are a mean of 0.6 eV (28%) off, counting three that we couldn't calculate as wholly wrong, and their changes between electrodes 0.47 eV (94%), with 71% of signs right. In GaN the Fermi level always came out too near the valence band, by up to 1.2 eV. In our own tests, HSE06 in the whole stack differed from its edges alone by a mean of 0.15 eV, and by up to 0.7 (25%). An electrode twice as thick moved two stacks' barriers by up to 0.07 eV (3%), and Quantum ESPRESSO matched VASP's PBEsol barriers to a mean of 0.01 eV (under 1%). Faces of nearly the same energy can have very different barriers, and the search can miss a lower one. Between HfO₂, Hf₀.₅Zr₀.₅O₂ and ZrO₂ on one electrode, beyond the usual shift between those films, 30% of the barriers differed by over 0.25 eV (14% of their mean), and the worst by 2.5 eV, which can reverse the change on switching. So such a difference may come from the face that was found, and not from the film or electrode."], "members": [{"member": "HfO₂", "note": "Its cell has 45 Å², with an electrode strained by up to 7%. It has doubts on a distorted electrode.", "HSE06's edges on r²SCAN+rVV10's line-up": 1.78}, {"member": "Hf₀.₅Zr₀.₅O₂", "note": "Its cell has 45 Å², with an electrode strained by up to 7%. It has doubts on a distorted electrode.", "HSE06's edges on r²SCAN+rVV10's line-up": 1.49}, {"member": "ZrO₂", "note": "Its cell has 46 Å², with an electrode strained by up to 6%. It has doubts on a distorted electrode.", "HSE06's edges on r²SCAN+rVV10's line-up": 1.12}]}, {"quantity": "the electron barrier at the top electrode, with the polarisation pointing away from it, in eV", "methods_and_checks": ["Each is a shorted, periodic stack at 0 K, relaxed in r²SCAN+rVV10 in VASP from one domain, with interfaces that the learned potential PET-MAD proposed. The other methods are single points on that structure. The electrodes are strained onto the film, by amounts and in cells that can differ between members. An alloy is one ordered arrangement. A stack with an electrode of pure Fe, Co or Ni has collinear spin, and any other has no spin, even if it's magnetic. A barrier is the distance from the Fermi level to the film's band edge, extrapolated to its outermost cations along the straight line of the electrostatic potential at its middle's atoms, whose slope is the field. In a polar (001) fluorite that line is fitted with a tail from each face, which falls to 31% a plane, so its field is the one that the middle would have without the faces' distortions. These ideal interfaces miss our marks against measured ones, which are rough, oxidised and full of defects. Our 52 barriers with HSE06's edges are a mean of 0.6 eV (28%) off, counting three that we couldn't calculate as wholly wrong, and their changes between electrodes 0.47 eV (94%), with 71% of signs right. In GaN the Fermi level always came out too near the valence band, by up to 1.2 eV. In our own tests, HSE06 in the whole stack differed from its edges alone by a mean of 0.15 eV, and by up to 0.7 (25%). An electrode twice as thick moved two stacks' barriers by up to 0.07 eV (3%), and Quantum ESPRESSO matched VASP's PBEsol barriers to a mean of 0.01 eV (under 1%). Faces of nearly the same energy can have very different barriers, and the search can miss a lower one. Between HfO₂, Hf₀.₅Zr₀.₅O₂ and ZrO₂ on one electrode, beyond the usual shift between those films, 30% of the barriers differed by over 0.25 eV (14% of their mean), and the worst by 2.5 eV, which can reverse the change on switching. So such a difference may come from the face that was found, and not from the film or electrode."], "members": [{"member": "HfO₂", "note": "Its cell has 45 Å², with an electrode strained by up to 7%. It has doubts on a distorted electrode.", "r²SCAN+rVV10": 1.36, "PBEsol": 1.17, "LDA": 1.11, "RPBE": 1.27}, {"member": "Hf₀.₅Zr₀.₅O₂", "note": "Its cell has 45 Å², with an electrode strained by up to 7%. It has doubts on a distorted electrode.", "r²SCAN+rVV10": 1.07, "PBEsol": 0.91, "LDA": 0.88, "RPBE": 0.96}, {"member": "ZrO₂", "note": "Its cell has 46 Å², with an electrode strained by up to 6%. It has doubts on a distorted electrode.", "r²SCAN+rVV10": 0.71, "PBEsol": 0.59, "LDA": 0.56, "RPBE": 0.62}], "agreement": {"margin": 0.05, "all methods": {"on_each_member's_sign": {"agree": 3, "disagree": 0}, "on_each_pair's_order": {"agree": 3, "disagree": 0}}, "PBEsol against r²SCAN+rVV10": {"on_each_member's_sign": {"agree": 3, "disagree": 0}, "on_each_pair's_order": {"agree": 3, "disagree": 0}, "mean_difference": -0.157, "mean_absolute_difference_as_percent_of_the_mean_size": 15.0, "mean_absolute_difference_in_changes_between_members_as_percent_of_their_mean_size": 10.8}, "LDA against r²SCAN+rVV10": {"on_each_member's_sign": {"agree": 3, "disagree": 0}, "on_each_pair's_order": {"agree": 3, "disagree": 0}, "mean_difference": -0.197, "mean_absolute_difference_as_percent_of_the_mean_size": 18.8, "mean_absolute_difference_in_changes_between_members_as_percent_of_their_mean_size": 15.4}, "RPBE against r²SCAN+rVV10": {"on_each_member's_sign": {"agree": 3, "disagree": 0}, "on_each_pair's_order": {"agree": 3, "disagree": 0}, "mean_difference": -0.0967, "mean_absolute_difference_as_percent_of_the_mean_size": 9.2, "mean_absolute_difference_in_changes_between_members_as_percent_of_their_mean_size": 3.1}}}, {"quantity": "the upward polarisation in the film's middle, as a share of the bulk's at the same strain, after relaxing from the upward state", "methods_and_checks": ["Each is a shorted, periodic stack at 0 K, relaxed in r²SCAN+rVV10 in VASP from one domain, with interfaces that the learned potential PET-MAD proposed. The other methods are single points on that structure. The electrodes are strained onto the film, by amounts and in cells that can differ between members. An alloy is one ordered arrangement. A stack with an electrode of pure Fe, Co or Ni has collinear spin, and any other has no spin, even if it's magnetic. The barriers' changes on switching also miss our mark. Eight are a mean of 0.7 eV (130%) from measured ones, which is worse than guessing no change. SrRuO₃'s screening length on BaTiO₃ is 2.1 and 3.4 times two measured ones. An electrode twice as thick moved two stacks' changes by 0.05 eV (14 and 10%). Faces of nearly the same energy can have very different barriers, and the search can miss a lower one. Between HfO₂, Hf₀.₅Zr₀.₅O₂ and ZrO₂ on one electrode, beyond the usual shift between those films, 30% of the barriers differed by over 0.25 eV (14% of their mean), and the worst by 2.5 eV, which can reverse the change on switching. So such a difference may come from the face that was found, and not from the film or electrode."], "members": [{"member": "HfO₂", "note": "Its cell has 45 Å², with an electrode strained by up to 7%. It has doubts on a distorted electrode.", "r²SCAN+rVV10": 1.04}, {"member": "Hf₀.₅Zr₀.₅O₂", "note": "Its cell has 45 Å², with an electrode strained by up to 7%. It has doubts on a distorted electrode.", "r²SCAN+rVV10": 1.01}, {"member": "ZrO₂", "note": "Its cell has 46 Å², with an electrode strained by up to 6%. It has doubts on a distorted electrode.", "r²SCAN+rVV10": 1.12}]}, {"quantity": "the top electrode's electron barrier with the polarisation pointing away from it, less that with it pointing towards it, in eV", "methods_and_checks": ["Each is a shorted, periodic stack at 0 K, relaxed in r²SCAN+rVV10 in VASP from one domain, with interfaces that the learned potential PET-MAD proposed. The other methods are single points on that structure. The electrodes are strained onto the film, by amounts and in cells that can differ between members. An alloy is one ordered arrangement. A stack with an electrode of pure Fe, Co or Ni has collinear spin, and any other has no spin, even if it's magnetic. A barrier is the distance from the Fermi level to the film's band edge, extrapolated to its outermost cations along the straight line of the electrostatic potential at its middle's atoms, whose slope is the field. In a polar (001) fluorite that line is fitted with a tail from each face, which falls to 31% a plane, so its field is the one that the middle would have without the faces' distortions. A cubic electrode on a perovskite starts from one registry in both polarities, and otherwise each polarity has its own lowest interfaces. A change in their bonding can outweigh the imperfect screening, and reverse the sign. The barriers' changes on switching also miss our mark. Eight are a mean of 0.7 eV (130%) from measured ones, which is worse than guessing no change. SrRuO₃'s screening length on BaTiO₃ is 2.1 and 3.4 times two measured ones. An electrode twice as thick moved two stacks' changes by 0.05 eV (14 and 10%). Faces of nearly the same energy can have very different barriers, and the search can miss a lower one. Between HfO₂, Hf₀.₅Zr₀.₅O₂ and ZrO₂ on one electrode, beyond the usual shift between those films, 30% of the barriers differed by over 0.25 eV (14% of their mean), and the worst by 2.5 eV, which can reverse the change on switching. So such a difference may come from the face that was found, and not from the film or electrode."], "members": [{"member": "HfO₂", "note": "Its cell has 45 Å², with an electrode strained by up to 7%. It has doubts on a distorted electrode.", "r²SCAN+rVV10": -0.16, "PBEsol": -0.15, "LDA": -0.13, "RPBE": -0.15}, {"member": "Hf₀.₅Zr₀.₅O₂", "note": "Its cell has 45 Å², with an electrode strained by up to 7%. It has doubts on a distorted electrode.", "r²SCAN+rVV10": 0.1, "PBEsol": 0.09, "LDA": 0.1, "RPBE": 0.09}, {"member": "ZrO₂", "note": "Its cell has 46 Å², with an electrode strained by up to 6%. It has doubts on a distorted electrode.", "r²SCAN+rVV10": -0.31, "PBEsol": -0.26, "LDA": -0.25, "RPBE": -0.29}], "agreement": {"margin": 0.05, "all methods": {"on_each_member's_sign": {"agree": 3, "disagree": 0}, "on_each_pair's_order": {"agree": 3, "disagree": 0}}, "PBEsol against r²SCAN+rVV10": {"on_each_member's_sign": {"agree": 3, "disagree": 0}, "on_each_pair's_order": {"agree": 3, "disagree": 0}, "mean_difference": 0.0167, "mean_absolute_difference_as_percent_of_the_mean_size": 12.3, "mean_absolute_difference_in_changes_between_members_as_percent_of_their_mean_size": 14.6}, "LDA against r²SCAN+rVV10": {"on_each_member's_sign": {"agree": 3, "disagree": 0}, "on_each_pair's_order": {"agree": 3, "disagree": 0}, "mean_difference": 0.03, "mean_absolute_difference_as_percent_of_the_mean_size": 15.8, "mean_absolute_difference_in_changes_between_members_as_percent_of_their_mean_size": 14.6}, "RPBE against r²SCAN+rVV10": {"on_each_member's_sign": {"agree": 3, "disagree": 0}, "on_each_pair's_order": {"agree": 3, "disagree": 0}, "mean_difference": 0.00667, "mean_absolute_difference_as_percent_of_the_mean_size": 7.0, "mean_absolute_difference_in_changes_between_members_as_percent_of_their_mean_size": 7.3}}}, {"quantity": "the top electrode's effective screening length, in Å", "methods_and_checks": ["Each is a shorted, periodic stack at 0 K, relaxed in r²SCAN+rVV10 in VASP from one domain, with interfaces that the learned potential PET-MAD proposed. The other methods are single points on that structure. The electrodes are strained onto the film, by amounts and in cells that can differ between members. An alloy is one ordered arrangement. A stack with an electrode of pure Fe, Co or Ni has collinear spin, and any other has no spin, even if it's magnetic. A barrier is the distance from the Fermi level to the film's band edge, extrapolated to its outermost cations along the straight line of the electrostatic potential at its middle's atoms, whose slope is the field. In a polar (001) fluorite that line is fitted with a tail from each face, which falls to 31% a plane, so its field is the one that the middle would have without the faces' distortions. The effective screening length is ε₀ times the barrier's change on switching, over the displacement field's. A cubic electrode on a perovskite starts from one registry in both polarities, and otherwise each polarity has its own lowest interfaces. A change in their bonding can outweigh the imperfect screening, and reverse the sign. The barriers' changes on switching also miss our mark. Eight are a mean of 0.7 eV (130%) from measured ones, which is worse than guessing no change. SrRuO₃'s screening length on BaTiO₃ is 2.1 and 3.4 times two measured ones. An electrode twice as thick moved two stacks' changes by 0.05 eV (14 and 10%). Faces of nearly the same energy can have very different barriers, and the search can miss a lower one. Between HfO₂, Hf₀.₅Zr₀.₅O₂ and ZrO₂ on one electrode, beyond the usual shift between those films, 30% of the barriers differed by over 0.25 eV (14% of their mean), and the worst by 2.5 eV, which can reverse the change on switching. So such a difference may come from the face that was found, and not from the film or electrode."], "members": [{"member": "HfO₂", "note": "Its cell has 45 Å², with an electrode strained by up to 7%. It has doubts on a distorted electrode.", "r²SCAN+rVV10": -0.021}, {"member": "Hf₀.₅Zr₀.₅O₂", "note": "Its cell has 45 Å², with an electrode strained by up to 7%. It has doubts on a distorted electrode.", "r²SCAN+rVV10": 0.014}, {"member": "ZrO₂", "note": "Its cell has 46 Å², with an electrode strained by up to 6%. It has doubts on a distorted electrode.", "r²SCAN+rVV10": -0.038}]}, {"quantity": "the field along the polarisation, in MV/cm", "methods_and_checks": ["Each is a shorted, periodic stack at 0 K, relaxed in r²SCAN+rVV10 in VASP from one domain, with interfaces that the learned potential PET-MAD proposed. The other methods are single points on that structure. The electrodes are strained onto the film, by amounts and in cells that can differ between members. An alloy is one ordered arrangement. A stack with an electrode of pure Fe, Co or Ni has collinear spin, and any other has no spin, even if it's magnetic. A barrier is the distance from the Fermi level to the film's band edge, extrapolated to its outermost cations along the straight line of the electrostatic potential at its middle's atoms, whose slope is the field. In a polar (001) fluorite that line is fitted with a tail from each face, which falls to 31% a plane, so its field is the one that the middle would have without the faces' distortions. A cubic electrode on a perovskite starts from one registry in both polarities, and otherwise each polarity has its own lowest interfaces. A change in their bonding can outweigh the imperfect screening, and reverse the sign. The barriers' changes on switching also miss our mark. Eight are a mean of 0.7 eV (130%) from measured ones, which is worse than guessing no change. SrRuO₃'s screening length on BaTiO₃ is 2.1 and 3.4 times two measured ones. An electrode twice as thick moved two stacks' changes by 0.05 eV (14 and 10%). Faces of nearly the same energy can have very different barriers, and the search can miss a lower one. Between HfO₂, Hf₀.₅Zr₀.₅O₂ and ZrO₂ on one electrode, beyond the usual shift between those films, 30% of the barriers differed by over 0.25 eV (14% of their mean), and the worst by 2.5 eV, which can reverse the change on switching. So such a difference may come from the face that was found, and not from the film or electrode."], "members": [{"member": "HfO₂", "note": "Its cell has 45 Å², with an electrode strained by up to 7%. It has doubts on a distorted electrode.", "r²SCAN+rVV10": 1.11, "PBEsol": 0.99, "LDA": 0.91, "RPBE": 1.05}, {"member": "Hf₀.₅Zr₀.₅O₂", "note": "Its cell has 45 Å², with an electrode strained by up to 7%. It has doubts on a distorted electrode.", "r²SCAN+rVV10": -0.67, "PBEsol": -0.63, "LDA": -0.67, "RPBE": -0.62}, {"member": "ZrO₂", "note": "Its cell has 46 Å², with an electrode strained by up to 6%. It has doubts on a distorted electrode.", "r²SCAN+rVV10": 2.11, "PBEsol": 1.78, "LDA": 1.69, "RPBE": 1.93}], "agreement": {"margin": 0.3, "all methods": {"on_each_member's_sign": {"agree": 3, "disagree": 0}, "on_each_pair's_order": {"agree": 3, "disagree": 0}}, "PBEsol against r²SCAN+rVV10": {"on_each_member's_sign": {"agree": 3, "disagree": 0}, "on_each_pair's_order": {"agree": 3, "disagree": 0}, "mean_difference": -0.137, "mean_absolute_difference_as_percent_of_the_mean_size": 12.6, "mean_absolute_difference_in_changes_between_members_as_percent_of_their_mean_size": 13.3}, "LDA against r²SCAN+rVV10": {"on_each_member's_sign": {"agree": 3, "disagree": 0}, "on_each_pair's_order": {"agree": 3, "disagree": 0}, "mean_difference": -0.207, "mean_absolute_difference_as_percent_of_the_mean_size": 15.9, "mean_absolute_difference_in_changes_between_members_as_percent_of_their_mean_size": 15.1}, "RPBE against r²SCAN+rVV10": {"on_each_member's_sign": {"agree": 3, "disagree": 0}, "on_each_pair's_order": {"agree": 3, "disagree": 0}, "mean_difference": -0.0633, "mean_absolute_difference_as_percent_of_the_mean_size": 7.5, "mean_absolute_difference_in_changes_between_members_as_percent_of_their_mean_size": 8.3}}}]}